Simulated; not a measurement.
{"formula": "CaCuSn4", "space_group": "Cmcm", "property": "optical response and colour of a metal", "method": {"name": "r²SCAN", "program": "dft", "known_error": "In our tests on 21 metals, its reflectance near 633 nm missed the measured one by 4 percentage points in the median, but by 19 to 28 in copper, TiN and AuAl₂, and in an earlier test by 38 in VN."}, "notes": ["The spectrum is that of independent particles, without local fields or spin–orbit coupling. The free electrons' damping isn't calculated, but taken as 0.1 eV. The transitions between bands are smeared by 0.1 eV, and their lifetimes, which would smooth peaks and dips, are left out.", "A reflectance is a flat surface's at normal incidence, and the colour is that of its mirror reflection in daylight. They and ε are means over polarisations. The film is free-standing and has that mean ε, and the sunlight is AM1.5G. The sphere is far smaller than the wavelength, and a value for a range is a mean over photon energy.", "The lowest plasmon is taken as the first energy at which ε₁ rises through zero with an ε₂ under 2, or under 5 if that zero is sharp. The strongest peak of energy loss can lie far higher. Over 8 eV ε₁ often grazes zero, so the plasmon can be many eV wide, and another zero could have counted. Its energy hasn't been tested against measurement.", "The remaining notes are on the crystal's structure and ground state.", "r²SCAN puts grey tin, the reference for Sn, about 0.1 eV per atom too far below white tin, the metal (against the real difference in Mehl et al., arXiv:2010.07168). So a metal's formation energy can be about 0.1 eV too high for each Sn atom, as our fit to measured intermetallics also finds, with a wide scatter. That changes its energy above the hull only where elemental Sn is a competing phase."], "values": {"unscreened_plasma_energy_of_free_electrons_eV": 5.76, "least_unscreened_plasma_energy_over_polarisations_eV": 3.15, "polarisation_of_plasmon_and_onset": "along c", "lowest_plasmon_eV": 13.11, "interband_onset_eV": null, "reflectance_percent": {"450 nm": 67, "550 nm": 72, "633 nm": 72, "650 nm": 72}, "permittivity_at_633_nm": {"ε1": -14, "ε2": 28}, "interband_ε2": {"0.5 eV": 74, "0.75 eV": 50, "1 eV": 39, "1.25 eV": 34, "1.5 eV": 33, "2 eV": 27, "3 eV": 13, "5 eV": 4.8}, "plasmonic_quality_−ε1/ε2_at_633_nm": 0.51, "colour_CIELAB": {"L*": 88, "a*": -2, "b*": 4, "C*": 4}, "sunlight_absorbed_by_an_opaque_piece_percent": 28, "daylight_through_a_10_nm_film_percent": 17, "width_of_hyperbolic_range_eV": 0.0, "absorption_of_a_small_sphere_in_water_um2_per_um3": {"400 to 700 nm": 12, "700 to 1350 nm": 3.0}, "mean_interband_ε2_from_800_to_2500_nm": 43}, "structure": {"cell": {"a": 4.284, "b": 21.641, "c": 6.486}, "sites": [["Ca", "4c", 0, 0.4014, 0.25], ["Cu", "4c", 0, 0.6944, 0.25], ["Sn", "4a", 0, 0, 0], ["Sn", "4c", 0, 0.5727, 0.25], ["Sn", "8f", 0, 0.1973, 0.5034]], "relaxed_in": "r²SCAN", "starting_structure": "a calculated one from the Alexandria database"}, "ground_state": {"method": "r²SCAN", "program": "dft", "energy_above_hull_meV_per_atom": 86, "magnetic_order": "none"}, "notes_on_the_results": {"notes": ["The free electrons' plasma energy is 5.76 eV (5.9 along a, 3.2 along b and 7.4 along c). The plasmon is given for light polarised along c, where the crystal conducts best. With the transitions between bands, the lowest plasmon lies at 13.11 eV, where that polarisation's ε₁ rises through zero and ε₂, with the free electrons' part, is 0.24.", "For light polarised along c, the ε₂ of the transitions between bands is already over 1 at 0.3 eV, the lowest energy that is looked at, so no onset is given. A clear window, in which it stays under 1 just above the plasmon, is looked for only where the plasmon lies under 5 eV.", "At 633 nm, by axis, ε is −14 + 25i along a, −5.3 + 42i along b and −24 + 17i along c. Depending on the polarisation, it reflects 69% along a, 67% along b and 80% along c, a contrast of 13 points.", "The absorption of a small sphere of it in water has no strong, clear peak between 0.5 and 5 eV, but rises to 102 μm² per μm³ by 5 eV. The sphere's plasmon needs ε₁ near −3.5 and a small ε₂.", "From 0.65 eV to 1.83 eV, ε₁ is negative for one polarisation and positive for another. But to count as hyperbolic it has to be larger in size than ε₂ in both, and no such range is 0.05 eV wide. Within that stretch it comes nearest at 1.20 eV, where ε is −19 + 36i along a, 17 + 37i along b and −48 + 37i along c."]}, "run_times": {"this_property": ["r²SCAN single point with independent-particle optics (12 atoms, 200 k-points, 181 bands, k·p interpolation between the k-points): 5.0 min on 4 vCPUs (AMD EPYC)."]}}